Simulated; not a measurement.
{"formula": "NiRhO4", "space_group": "I4_1md", "property": "band gap", "method": {"name": "HSE06, without phonons or spin–orbit coupling", "program": "dft", "known_error": "In our tests HSE06 left no gap in two magnets that are measured to have one of about 1 eV or more."}, "notes": ["The calculation keeps the crystal's symmetry, so it could miss a gap that needs orbitals or charges to order, or atoms to pair.", "The remaining notes are on the crystal's structure and ground state.", "r²SCAN+U can choose the wrong magnetic order, or give one to a crystal that really has none."], "caution": "The crystal's structure or ground state is in some doubt; see the notes after the results.", "structure": {"cell": {"a": 6.234, "c": 6.061}, "sites": [["Ni", "4a", 0, 0, 0], ["Rh", "4a", 0, 0, 0.4926], ["O", "8b", 0, 0.1958, 0.7437], ["O", "8b", 0, 0.197, 0.2452]], "relaxed_in": "r²SCAN+U (U = 2.4 eV on Ni)", "starting_structure": "a calculated one from the Alexandria database"}, "values": {"band_gap_eV": 0.0, "sizes_of_the_largest_moments_within_atomic_spheres_μB": {"Ni": 1.08, "O": 0.17}}, "ground_state": {"method": "r²SCAN+U", "program": "dft", "energy_above_hull_meV_per_atom": 83, "band_gap_eV": 0.0, "magnetic_order": "ferromagnetic"}, "notes_on_the_results": {"notes": ["Neither spin has a gap at the Fermi level in HSE06.", "The remaining notes are on the crystal's structure and ground state.", "The crystal comes out as a metal with its U, which suits insulators: a U favours moments, and an order of charges or orbitals that would open a gap can be missed."]}, "run_times": {"this_property": ["HSE06 single point with band energies, 2 runs (12 atoms, 5×5×5 k-mesh, bands at 8 k-points, spin-polarised): 84 to 90 s each on 16 vCPUs (AMD EPYC).", "PBEsol+U single point, 2 runs (12 atoms, 3×3×3 k-mesh, spin-polarised): 8 to 20 s each on 4 vCPUs (AMD EPYC).", "PBEsol+U search for the lowest filling of the orbitals (12 atoms, 3×3×3 k-mesh, spin-polarised, light settings): 96 s on 4 vCPUs (AMD EPYC).", "Together these used 55 vCPU-minutes."]}}